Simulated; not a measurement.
{"material": "amorphous Hf₅₈Ge₃₀Si₁₂ oxide", "nominal_atomic_percent": {"Ge": 10.0, "Hf": 19.33, "O": 66.67, "Si": 4.0}, "how_its_cells_were_made": "The learned potential PET-MAD-S 1.6 cooled 6 melts of about 100 atoms (starting temperature 3800 to 4400 K) at 83 to 98 K/ps, with its pressure corrected to DFT's, to 45% of their starting temperature, and then to 300 K in a few ps. VASP, in r²SCAN+rVV10 without spin, then relaxed each glass's atoms and volume at 0 K. Springs kept the hot anions from pairing. So fast a quench leaves more disorder than a real glass has, and the composition may really crystallise or unmix.", "cell": "Number 4 of 6. One cell's values scatter about the glass's.", "atoms_in_the_cell": {"Ge": 10, "Hf": 19, "O": 66, "Si": 4}, "structure": {"method": "A learned potential's quench, last relaxed in r²SCAN+rVV10 by our DFT code.", "cubic_cell_side_angstrom": 10.826, "positions_angstrom": {"Ge": [[7.06, 5.43, 7.05], [6.0, 9.18, 1.13], [4.46, 6.88, 10.4], [4.05, 0.89, 0.23], [7.05, 6.46, 3.06], [6.76, 8.17, 5.61], [9.24, 0.36, 8.71], [0.82, 1.79, 6.73], [7.96, 10.51, 4.82], [2.57, 6.4, 1.9]], "Hf": [[8.94, 8.57, 1.9], [3.34, 10.0, 2.86], [10.6, 6.14, 3.57], [1.8, 8.37, 5.4], [0.76, 5.31, 6.9], [8.76, 2.55, 5.83], [9.73, 8.13, 7.0], [4.05, 3.54, 6.7], [7.67, 1.2, 0.56], [0.55, 0.87, 0.68], [2.14, 3.03, 9.39], [5.51, 3.94, 9.66], [3.64, 0.16, 6.2], [3.92, 5.83, 4.66], [0.83, 8.16, 0.4], [0.05, 10.82, 4.04], [5.56, 2.2, 3.93], [6.31, 0.98, 8.36], [10.51, 4.41, 0.76]], "O": [[5.34, 10.75, 7.06], [8.12, 9.3, 6.2], [6.59, 9.4, 4.34], [10.67, 9.82, 1.01], [9.6, 1.01, 10.4], [4.25, 1.92, 5.58], [4.82, 4.04, 4.68], [9.04, 10.05, 3.4], [5.19, 5.61, 6.71], [8.14, 1.41, 7.59], [7.01, 1.23, 4.98], [5.57, 0.24, 0.77], [5.94, 6.82, 4.42], [10.69, 7.63, 2.24], [0.96, 7.32, 7.02], [4.35, 0.9, 3.2], [7.58, 10.78, 9.53], [3.5, 7.3, 6.1], [8.63, 7.12, 3.55], [4.06, 0.08, 9.44], [0.86, 4.26, 8.59], [5.35, 5.48, 0.06], [5.58, 2.8, 7.82], [8.97, 5.08, 10.51], [9.29, 7.84, 10.76], [2.68, 0.27, 1.19], [3.99, 5.86, 2.71], [7.54, 4.06, 6.18], [4.83, 8.89, 2.36], [5.29, 8.42, 10.53], [3.69, 4.2, 8.71], [6.82, 5.2, 8.72], [2.86, 6.38, 0.14], [7.03, 7.6, 1.69], [8.74, 2.98, 3.95], [3.55, 9.55, 4.91], [1.86, 6.77, 4.19], [1.92, 9.15, 9.91], [9.57, 4.76, 2.51], [6.57, 2.28, 10.14], [0.94, 2.93, 0.25], [1.18, 5.3, 2.12], [10.73, 3.19, 6.17], [0.32, 1.27, 2.57], [3.97, 7.03, 8.71], [1.75, 0.92, 9.69], [1.44, 0.78, 5.44], [10.28, 5.76, 5.48], [6.89, 2.31, 2.31], [10.7, 8.95, 5.41], [2.41, 10.08, 7.52], [2.54, 4.8, 6.01], [0.31, 6.24, 10.56], [7.85, 6.86, 6.37], [5.74, 8.17, 7.04], [7.03, 4.76, 2.69], [9.8, 9.55, 8.32], [1.51, 9.58, 3.64], [2.35, 8.16, 1.77], [9.63, 6.54, 8.33], [7.6, 10.01, 1.23], [9.47, 0.66, 5.4], [3.9, 2.59, 10.68], [8.93, 2.87, 1.18], [2.44, 2.23, 7.43], [10.71, 1.22, 8.04]], "Si": [[4.58, 7.09, 7.27], [2.5, 10.39, 9.1], [9.59, 6.45, 9.94], [8.2, 3.53, 2.54]]}}, "density": {"method": "The volume that VASP's r²SCAN+rVV10 gave after the learned potential's quench.", "known_error": "It was 4% from the measured density (root mean square) in 45 oxide glasses and dense films.", "g_per_cm3": 6.92}, "thermal_conductivity": {"method": "Calculated by the harmonic theory of Allen and Feldman, in r²SCAN+rVV10 without spin, by our plane-wave PAW DFT code. That relaxed the cell's atoms again at its volume, to 0.003 eV/Å, and found its force constants by perturbation theory, at 500 eV and Γ. They were interpolated to 4×4×4 wavevectors, with the long-ranged forces of the Born charges. A mode's diffusivity sums its couplings to the others by the heat flux, and we gave that sum's delta function a Gaussian's standard deviation of 1.2 meV, which is four spacings of the lower half of the modes. The modes have Bose–Einstein statistics, and the structure is frozen at every temperature. Anharmonicity, the long free paths of sound waves, any electrons' heat and a film's interfaces are left out.", "known_error": "It usually reads low, and it failed its check on films. For about 55 bulk oxide glasses at room temperature, it gave a median 0.8 of the measured value, and 0.65 to 1.1 for eight in ten. About a quarter of those were measured as diffusivities, which we multiplied by our own heat capacities. For 19 oxide and nitride films the median was 0.8 too, but that range was 0.5 to 1.6, and it predicted the changes between one laboratory's films no better than assuming none. In–Zn and In–Ga–Zn oxides read 0.45 to 0.75, and no oxide of Hf or Zr could be checked. Other temperatures are nearly unchecked, and the cold values can be much lower still, as Si₃N₄'s was at 100 K.", "at_300_k_w_per_m_k": 0.66, "along_x_y_and_z_at_300_k_w_per_m_k": [0.644, 0.676, 0.661], "by_temperature_w_per_m_k": {"100 K": 0.347, "150 K": 0.462, "200 K": 0.548, "250 K": 0.613, "300 K": 0.66, "400 K": 0.722, "500 K": 0.758, "600 K": 0.78}}, "dielectric_response": {"method": "Perturbation theory in r²SCAN+rVV10 by our DFT code, on a shifted 2×2×2 mesh, with the ions' part from the harmonic modes at Γ. One soft mode can dominate that part in a cell.", "known_error": "These weren't themselves checked against measurements. In 356 oxide cells both constants were a median 2% above those of a method in VASP, whose static constant erred by about 25% against measured oxides. That one was 1.6 to 1.8 times too high for five of nine films with much La or Zr, and only 0.4 to 0.6 of the four highest measured constants, those of Nb₂O₅, SrTa₂O₆, LaLuO₃ and a bismuth borate.", "electronic_dielectric_constant": 3.66, "static_dielectric_constant": 13.0, "mean_born_charges_e": {"Ge": 3.62, "Hf": 4.81, "O": -2.15, "Si": 3.52}}, "run_times": ["r²SCAN+rVV10 relaxation, perturbation theory with a field and Allen–Feldman sums in our DFT code (99 atoms): 797 s on 16 vCPUs (AMD EPYC)."]}